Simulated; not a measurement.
{"formula": "CoSn", "space_group": "Pnma", "property": "electric field gradients and quadrupole couplings", "method": {"name": "r²SCAN", "program": "dft", "known_error": "In our tests on 74 crystals, none a known magnet or with a U, 83 quadrupole couplings lay typically 10% from the measured ones, but small ones can be far off, and in four salts with nearly degenerate d orbitals Fe's Mössbauer splittings were mostly 1.6 to 3 times too large."}, "notes": ["The gradients are for atoms at rest. Vzz is the tensor's principal value of largest size. A coupling is the size of eQVzz/h, for the isotope's tabulated quadrupole moment Q (Stone, IAEA, INDC(NDS)-0833, 2021).", "Spin–orbit coupling is left out, which can move the gradients at and beside Sn. In our tests it moved some heavy elements' by next to nothing, and Bi's in Bi₂Se₃ by over half.", "The gradients are those of the magnetic state, whose order, uneven filling of the orbitals or slight distortion can give a site a gradient or an asymmetry that the structure's symmetry forbids. Where it makes a site's atoms differ, the largest is given. An NQR line leaves out the hyperfine field of that order, which would split it.", "The remaining notes are on the crystal's structure and ground state.", "r²SCAN puts the magnetic metals Cr, Fe and Co too low in energy beside many of their compounds, so one that has been made can seem unstable, most of all where that element is among its competing phases.", "In an intermetallic compound, boride, carbide or silicide of a transition metal, the gap in r²SCAN can be too wide as well as too narrow.", "r²SCAN can choose the wrong magnetic order, or give one to a crystal that really has none."], "caution": "The crystal's structure or ground state is in some doubt; see the notes after the results.", "structure": {"cell": {"a": 5.961, "b": 3.485, "c": 6.53}, "sites": [["Co", "4c", 0.0053, 0.25, 0.2007], ["Sn", "4c", 0.2027, 0.25, 0.5725]], "relaxed_in": "r²SCAN", "starting_structure": "a guess, made by putting other elements into a known structure and scaling its cell"}, "values": {"sites": {"Co": {"Vzz_1e21_V_per_m2": 3.97, "asymmetry": 0.77, "Vzz_axis": "along b", "isotope": "59Co", "quadrupole_coupling_size_MHz": 40.3, "highest_NQR_line_MHz": 8.1}, "Sn": {"Vzz_1e21_V_per_m2": -9.56, "asymmetry": 0.51}}}, "ground_state": {"method": "r²SCAN", "program": "dft", "energy_above_hull_meV_per_atom": 147, "magnetic_order": "antiferromagnetic"}, "notes_on_the_results": {"notes": ["By Löwdin's projections, Co's d orbitals hold 7.95 electrons, and dxy + dx²−y² − (dxz + dyz)/2 − dz² is +0.06, with z along the axis of Vzz. These counts move charge from anions to cations, so they compare only between sites with like neighbours, and to about 0.03 electron. A positive imbalance makes Vzz more positive, but uneven p orbitals, which aren't counted, often outweigh it.", "The remaining notes are on the crystal's structure and ground state.", "Started from a learned potential's guess instead, DFT relaxes the crystal into another form, with space group P6_3/mmc and 17.28 Å³ per atom, which is 61 meV per atom lower.", "Another structure of this formula, one from the Materials Project in space group P6/mmm, lies 82 meV per atom below the crystal."]}, "run_times": {"this_property": ["r²SCAN single point with electric field gradients (8 atoms, 300 k-points, spin-polarised): 2.4 min on 4 vCPUs (AMD EPYC).", "r²SCAN single point (8 atoms, 300 k-points, spin-polarised): 2.8 min on 4 vCPUs (AMD EPYC).", "Together these used 21 vCPU-minutes."]}}